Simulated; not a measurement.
{"material": "amorphous SiO₂/largely crystalline HfO₂ with an oxide layer of 50% Eu and 50% La", "family": "dipole layers between amorphous silica and largely crystalline hafnia", "design": {"dopant": "La", "codopant": "Eu", "share": 50}, "added_cations_1e14_per_cm2": {"Eu": 3.63, "La": 3.63}, "method": "Learned potentials made this structure. NEP89 quenched the two films, and PET-MAD relaxed them, and then, with every mass set to 25 u, melted the middle of the stack at 5000 K, held it at 3200 K for 4.5 ps, cooled it to 1400 K in 9 ps and then to 100 K, and relaxed it. r²SCAN in VASP at 420 eV (PAW, Γ point, dipole correction) then relaxed it for up to 12 steps, towards 0.12 eV/Å. Atoms tagged 0 stayed where the potentials put them, and those tagged 2 moved as one body. A threshold shift is the vacuum step of a blank, which is the same stack with a layer of HfO₂, less this stack's. The learned potential is poor for open 4f shells, so it melted Y in place of Eu, and only the DFT relaxation tells the two apart. There Eu is trivalent, with its 4f electrons held in the core, so their levels are left out of the gap. Our DFT code has no PAW file of Eu, Gd or Yb with 4f in the core, so VASP calculated these cells. The undoped ones are our DFT code's.", "check_against_measurements": "This method missed its check: for six elements, differences between mean shifts were 0.32 V off, where 0.25 was allowed and predicting no change gives 0.44. That supports a large change's direction, and not its size. The other quantities are unchecked. No measured shift was compared for Eu.", "limits": "There is no silicon channel, gate metal or fixed charge, and the layer was put at the interface by hand. The potentials have no explicit long-range electrostatics. PET-MAD's energies favour large dipoles more than r²SCAN's do, so it probably exaggerates differences between layers. The slab's free faces can set its gap. The melt's height is fixed by an assumed volume for each oxide, which the added thickness mostly repeats.", "note": "This is one small glass. Its step scatters from glass to glass by 0.6 to 1.2 V, depending on the layer, so only the mean of many is a prediction. A state's shares are of its weight inside VASP's PAW spheres, and another division would give other shares.", "zero_of_the_shifts": "The blank only adds HfO₂ to HfO₂, which should shift nothing, yet its vacuum step lies 0.26 ± 0.05 V from that of the stack with no layer, for an unknown cause. So the zero of these shifts is unsure by about that much, and those from the blank were mostly more negative than the measured ones.", "threshold_shift_of_all_cells_V": {"mean": -0.536, "standard_error": 0.068, "cells": 127, "mean_from_the_stack_with_no_layer": -0.275}, "r2SCAN": {"vacuum_step_hafnia_less_silica_eV": -1.303, "slab_gap_eV": 4.077, "highest_filled_state_shares": {"O": 0.9, "Si": 0.0, "Hf": 0.04, "La": 0.01, "Eu": 0.05}, "lowest_empty_state_shares": {"O": 0.15, "Si": 0.0, "Hf": 0.85, "La": 0.0, "Eu": 0.0}, "threshold_shift_V": -0.342, "largest_force_left_eV_per_angstrom": 0.21, "dopants": {"Eu": {"effective_coordination_number": 4.36, "oxygen_bond_angstrom": 2.241, "share_of_its_oxygens_on_Si": 0.65, "share_of_its_oxygens_on_Hf": 0.35}, "La": {"effective_coordination_number": 5.97, "oxygen_bond_angstrom": 2.457, "share_of_its_oxygens_on_Si": 0.24, "share_of_its_oxygens_on_Hf": 0.76}}, "Si_O_Si_bridges": 42, "oxygens_on_one_Si": 12, "O_O_bonds": 0}, "structure_from_the_learned_potentials": {"cell_angstrom": [10.5, 10.5, 30.0], "elements": "O O O O O O Si Si Si O O O Si O Si Si Si Si O O O O O Si O O O Si O O Si O O O Si O O O Si O O Si O O O O O Si Si O Si O O O O O Si O O Si O Si O Si Si Si O O Si O O O O Hf Hf O Hf Hf O O Hf O O O Hf O O O O O O O Hf O Hf O O O O O Hf Hf O O O Hf Hf Hf O Hf O Hf O O O Hf O Hf O O O O O Hf O O O O O Hf O O Hf O Hf O O O Hf O O Hf Hf O O O La O La O O Eu O La O O O La O Eu O O Eu Eu", "tags": "11001100000011010001100001110101101101101100000100001011100001010101011112222112122221212122212121222122211211112112121221211112221211111111221211111111111111111111", "positions_angstrom": [[5.979, 0.895, 15.323], [3.093, 5.688, 11.009], [2.245, 6.961, 6.228], [9.739, 0.756, 5.441], [1.009, 1.34, 11.375], [6.827, 10.287, 10.672], [4.377, 3.445, 7.009], [8.325, 4.834, 6.79], [2.793, 5.748, 7.156], [3.972, 4.904, 6.377], [1.731, 2.239, 9.08], [9.006, 8.667, 5.769], [3.904, 9.248, 11.372], [3.22, 0.941, 14.606], [6.05, 4.673, 9.018], [7.067, 0.711, 12.031], [5.438, 9.182, 6.846], [8.047, 7.608, 6.566], [8.058, 1.578, 7.212], [1.162, 3.932, 11.189], [3.961, 7.97, 10.47], [2.16, 9.079, 7.979], [0.265, 2.458, 7.018], [9.608, 6.411, 8.801], [4.755, 3.789, 8.57], [7.1, 3.805, 9.987], [2.257, 4.748, 13.4], [0.905, 10.211, 11.548], [3.973, 8.956, 6.17], [7.634, 6.922, 12.051], [6.451, 1.424, 7.09], [8.653, 4.307, 12.046], [3.63, 3.228, 11.679], [10.213, 9.863, 7.648], [8.859, 5.944, 11.82], [9.703, 2.886, 9.958], [1.187, 9.284, 5.571], [5.515, 5.964, 9.806], [7.294, 10.455, 14.975], [9.506, 5.06, 7.902], [9.409, 6.048, 10.309], [2.6, 4.415, 11.878], [5.422, 9.258, 8.489], [1.712, 4.614, 7.628], [3.032, 2.526, 6.896], [6.487, 8.022, 6.439], [5.645, 2.652, 6.378], [3.967, 6.465, 9.938], [9.346, 2.083, 6.352], [3.34, 6.514, 8.469], [2.411, 8.58, 6.443], [6.914, 4.845, 7.637], [4.849, 9.267, 12.632], [8.411, 7.38, 8.175], [0.52, 9.499, 10.136], [7.531, 10.249, 13.313], [0.756, 2.606, 10.364], [0.404, 7.352, 8.572], [8.251, 6.157, 5.853], [1.647, 2.975, 7.65], [6.047, 0.08, 6.286], [4.37, 0.667, 15.735], [5.942, 1.275, 8.623], [8.352, 3.21, 10.854], [10.173, 9.781, 6.028], [5.673, 10.474, 9.538], [8.738, 3.546, 5.868], [4.285, 0.073, 10.422], [0.667, 8.96, 8.592], [8.207, 1.785, 11.616], [2.454, 9.774, 11.898], [5.819, 1.555, 12.488], [4.6, 6.99, 14.628], [2.016, 4.349, 23.026], [9.013, 4.343, 23.032], [0.264, 0.207, 22.735], [0.269, 6.932, 24.128], [7.153, 8.125, 20.355], [5.559, 9.397, 20.884], [7.267, 5.458, 22.748], [1.837, 0.117, 19.042], [7.267, 0.209, 22.741], [5.518, 5.789, 24.559], [0.248, 2.929, 22.544], [3.765, 1.679, 24.127], [2.178, 6.942, 20.478], [2.014, 0.539, 24.544], [1.921, 9.497, 20.919], [5.513, 2.977, 24.512], [5.675, 6.676, 17.367], [2.024, 8.232, 24.491], [3.783, 8.181, 22.539], [0.26, 1.681, 24.126], [0.312, 6.164, 15.556], [3.774, 6.934, 24.127], [1.976, 4.02, 20.97], [9.02, 8.23, 24.504], [7.15, 8.918, 18.498], [2.02, 5.792, 24.55], [2.007, 2.979, 24.494], [5.519, 9.594, 23.023], [0.725, 7.429, 17.032], [9.016, 0.534, 24.552], [3.768, 0.209, 22.733], [5.524, 8.231, 24.502], [7.102, 2.692, 20.409], [7.591, 7.221, 16.617], [5.519, 4.343, 23.035], [7.658, 6.282, 19.74], [3.69, 8.181, 20.467], [2.446, 2.028, 19.436], [3.793, 3.251, 20.383], [5.51, 0.534, 24.55], [9.028, 8.895, 20.727], [5.231, 6.963, 20.119], [7.263, 1.68, 24.134], [0.15, 3.674, 18.578], [9.015, 9.593, 23.025], [10.376, 6.545, 18.975], [9.022, 5.787, 24.556], [3.773, 2.93, 22.546], [10.113, 6.266, 12.793], [3.771, 5.456, 22.742], [4.2, 7.64, 16.345], [7.656, 1.148, 19.329], [4.067, 4.313, 18.71], [9.263, 8.237, 16.815], [9.006, 2.977, 24.51], [7.261, 2.927, 22.549], [2.017, 9.598, 23.019], [0.096, 0.937, 19.863], [0.265, 5.455, 22.742], [5.758, 5.383, 19.008], [5.237, 1.819, 20.238], [0.456, 7.911, 20.395], [9.056, 3.771, 20.758], [0.655, 8.968, 18.653], [8.391, 5.492, 17.122], [0.418, 2.818, 20.364], [5.581, 4.276, 20.909], [0.263, 8.18, 22.542], [7.271, 6.934, 24.134], [9.061, 5.008, 18.854], [7.273, 8.178, 22.544], [4.116, 1.642, 17.01], [4.297, 9.642, 16.301], [2.136, 3.105, 17.136], [0.13, 9.957, 12.925], [5.522, 0.229, 18.595], [7.848, 6.767, 14.753], [2.628, 6.874, 17.185], [0.309, 4.588, 14.111], [1.006, 8.893, 15.636], [9.146, 10.315, 18.134], [7.15, 3.881, 18.823], [6.828, 8.959, 15.427], [0.854, 2.761, 15.258], [9.773, 8.042, 14.193], [3.555, 9.483, 18.918], [0.844, 0.544, 15.093], [1.196, 0.828, 17.254], [8.721, 0.362, 15.638], [6.235, 7.758, 13.494], [3.794, 1.356, 12.47]]}, "structure_after_r2SCAN": {"cell_angstrom": [10.5, 10.5, 30.0], "elements": "O O O O O O Si Si Si O O O Si O Si Si Si Si O O O O O Si O O O Si O O Si O O O Si O O O Si O O Si O O O O O Si Si O Si O O O O O Si O O Si O Si O Si Si Si O O Si O O O O Hf Hf O Hf Hf O O Hf O O O Hf O O O O O O O Hf O Hf O O O O O Hf Hf O O O Hf Hf Hf O Hf O Hf O O O Hf O Hf O O O O O Hf O O O O O Hf O O Hf O Hf O O O Hf O O Hf Hf O O O La O La O O Eu O La O O O La O Eu O O Eu Eu", "tags": "11001100000011010001100001110101101101101100000100001011100001010101011112222112122221212122212121222122211211112112121221211112221211111111221211111111111111111111", "positions_angstrom": [[5.874, 0.846, 15.273], [3.047, 5.741, 11.0], [2.245, 6.961, 6.228], [9.739, 0.756, 5.441], [1.002, 1.343, 11.376], [6.79, 10.271, 10.67], [4.377, 3.445, 7.009], [8.325, 4.834, 6.79], [2.793, 5.748, 7.156], [3.972, 4.904, 6.377], [1.731, 2.239, 9.08], [9.006, 8.667, 5.769], [3.868, 9.275, 11.374], [3.134, 0.896, 14.642], [6.05, 4.673, 9.018], [7.043, 0.718, 12.006], [5.438, 9.182, 6.846], [8.047, 7.608, 6.566], [8.058, 1.578, 7.212], [1.159, 3.943, 11.146], [4.024, 7.981, 10.498], [2.16, 9.079, 7.979], [0.265, 2.458, 7.018], [9.608, 6.411, 8.801], [4.755, 3.789, 8.57], [7.1, 3.799, 9.981], [2.074, 4.896, 13.378], [0.854, 10.207, 11.534], [3.973, 8.956, 6.17], [7.426, 6.764, 11.981], [6.451, 1.424, 7.09], [8.676, 4.278, 12.031], [3.628, 3.358, 11.813], [10.213, 9.863, 7.648], [8.758, 5.934, 11.792], [9.701, 2.87, 9.931], [1.187, 9.284, 5.571], [5.498, 5.954, 9.803], [7.207, 10.434, 14.942], [9.506, 5.06, 7.902], [9.37, 6.056, 10.303], [2.53, 4.498, 11.904], [5.422, 9.258, 8.489], [1.712, 4.614, 7.628], [3.032, 2.526, 6.896], [6.487, 8.022, 6.439], [5.645, 2.652, 6.378], [3.962, 6.484, 9.941], [9.346, 2.083, 6.352], [3.34, 6.514, 8.469], [2.411, 8.58, 6.443], [6.914, 4.845, 7.637], [4.771, 9.348, 12.668], [8.411, 7.38, 8.175], [0.468, 9.517, 10.115], [7.488, 10.271, 13.291], [0.751, 2.606, 10.356], [0.404, 7.352, 8.572], [8.251, 6.157, 5.853], [1.647, 2.975, 7.65], [6.047, 0.08, 6.286], [4.29, 0.586, 15.751], [5.942, 1.275, 8.623], [8.355, 3.19, 10.831], [10.173, 9.781, 6.028], [5.644, 10.477, 9.536], [8.738, 3.546, 5.868], [4.246, 0.089, 10.403], [0.667, 8.96, 8.592], [8.211, 1.757, 11.573], [2.393, 9.746, 11.855], [5.815, 1.609, 12.425], [4.428, 6.894, 14.694], [1.916, 4.232, 22.995], [8.913, 4.226, 23.001], [0.164, 0.09, 22.704], [0.17, 6.815, 24.097], [7.05, 8.04, 20.338], [5.45, 9.303, 20.863], [7.167, 5.341, 22.716], [1.742, 0.047, 19.036], [7.167, 0.092, 22.71], [5.419, 5.671, 24.528], [0.149, 2.812, 22.512], [3.666, 1.562, 24.096], [2.053, 6.885, 20.432], [1.914, 0.422, 24.514], [1.83, 9.422, 20.9], [5.413, 2.86, 24.481], [5.551, 6.606, 17.371], [1.924, 8.115, 24.46], [3.683, 8.064, 22.508], [0.161, 1.563, 24.096], [0.139, 6.16, 15.571], [3.674, 6.817, 24.096], [1.885, 3.933, 20.955], [8.92, 8.112, 24.474], [7.041, 8.837, 18.49], [1.92, 5.675, 24.52], [1.908, 2.862, 24.462], [5.42, 9.477, 22.992], [0.575, 7.391, 17.041], [8.916, 0.417, 24.521], [3.669, 0.092, 22.702], [5.424, 8.113, 24.471], [7.009, 2.627, 20.384], [7.46, 7.165, 16.614], [5.419, 4.226, 23.004], [7.544, 6.205, 19.739], [3.575, 8.084, 20.442], [2.367, 1.936, 19.46], [3.704, 3.174, 20.372], [5.411, 0.417, 24.519], [8.918, 8.822, 20.728], [5.122, 6.884, 20.107], [7.164, 1.563, 24.103], [0.05, 3.626, 18.582], [8.915, 9.476, 22.994], [10.23, 6.502, 18.977], [8.922, 5.67, 24.525], [3.674, 2.813, 22.515], [9.949, 6.365, 12.794], [3.671, 5.339, 22.711], [4.044, 7.562, 16.4], [7.559, 1.089, 19.32], [3.975, 4.235, 18.698], [9.124, 8.189, 16.815], [8.907, 2.86, 24.479], [7.162, 2.81, 22.518], [1.918, 9.481, 22.988], [0.012, 0.878, 19.839], [0.166, 5.338, 22.71], [5.66, 5.311, 19.003], [5.155, 1.762, 20.236], [0.339, 7.854, 20.373], [8.958, 3.704, 20.748], [0.542, 8.92, 18.643], [8.265, 5.456, 17.138], [0.326, 2.751, 20.347], [5.482, 4.204, 20.89], [0.164, 8.063, 22.511], [7.172, 6.817, 24.103], [8.947, 4.942, 18.846], [7.173, 8.061, 22.513], [4.049, 1.54, 17.045], [4.239, 9.549, 16.277], [2.077, 3.064, 17.162], [0.049, 9.947, 12.89], [5.413, 0.131, 18.639], [7.706, 6.687, 14.757], [2.466, 6.814, 17.222], [0.105, 4.577, 14.106], [0.869, 8.86, 15.679], [9.054, 10.279, 18.108], [7.058, 3.819, 18.814], [6.804, 8.919, 15.371], [0.814, 2.783, 15.281], [9.612, 8.091, 14.241], [3.432, 9.365, 18.882], [0.762, 0.547, 15.061], [1.109, 0.787, 17.266], [8.627, 0.354, 15.623], [6.053, 7.64, 13.466], [3.747, 1.402, 12.51]]}, "run_times": ["melt and quench of 2 cells with the learned potential PET-MAD, 64 runs (164 atoms): 2,066 to 4,894 s each on 4 vCPUs (AMD EPYC, Intel Xeon).", "r²SCAN relaxation in VASP, 127 runs (164 atoms): 2,316 to 6,812 s each on 16 vCPUs (AMD EPYC, Intel Xeon).", "HSE06 single point in VASP, 4 runs (164 atoms): 1,960 to 2,099 s each on 16 vCPUs (AMD EPYC)."]}